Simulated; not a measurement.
{"formula": "V4Rh4Ir5", "space_group": "I4/m", "property": "electric field gradients and quadrupole couplings", "method": {"name": "r²SCAN", "program": "dft", "known_error": "These runs use's own PAW data, which differ from the ground state's."}, "notes": ["The gradients are for atoms at rest. Vzz is the tensor's principal value of largest size. A coupling is the size of eQVzz/h, for the isotope's tabulated quadrupole moment Q (Stone, IAEA, INDC(NDS)-0833, 2021). A site's number counts its element's sites in the structure's order.", "Spin–orbit coupling is left out, which can move the gradients at and beside Ir. In our tests it moved some heavy elements' by next to nothing, and Bi's in Bi₂Se₃ by over half."], "caution": "Some of these results are doubtful; see the notes after them.", "values": {"sites": {"V": {"Vzz_1e21_V_per_m2": -0.77, "asymmetry": 0.53, "isotope": "51V", "quadrupole_coupling_size_MHz": 0.974, "highest_NQR_line_MHz": 0.203}, "Rh": {"Vzz_1e21_V_per_m2": -2.34, "asymmetry": 0.43}, "Ir1": {"Vzz_1e21_V_per_m2": -6.33, "asymmetry": 0.0, "Vzz_axis": "along c", "isotope": "191Ir", "quadrupole_coupling_size_MHz": 125, "highest_NQR_line_MHz": 62.4}, "Ir2": {"Vzz_1e21_V_per_m2": -4.19, "asymmetry": 0.86, "Vzz_axis": "at right angles to c", "isotope": "191Ir", "quadrupole_coupling_size_MHz": 82.6, "highest_NQR_line_MHz": 46.1}}}, "structure": {"cell": {"a": 9.666, "c": 3.82}, "sites": [["V", "8h", 0.1372, 0.2348, 0], ["Rh", "8h", 0.0887, 0.6186, 0], ["Ir", "2a", 0, 0, 0], ["Ir", "8h", 0.3076, 0.4499, 0]], "relaxed_in": "r²SCAN", "starting_structure": "a calculated one from the Alexandria database"}, "ground_state": {"method": "r²SCAN", "program": "dft", "energy_above_hull_meV_per_atom": 64, "magnetic_order": "none"}, "notes_on_the_results": {"notes": ["By Löwdin's projections in the DFT code, Ir1's d orbitals hold 7.92 electrons, and dxy + dx²−y² − (dxz + dyz)/2 − dz² is 0.00, with z along the axis of Vzz; Ir2's d orbitals hold 7.90 electrons, and dxy + dx²−y² − (dxz + dyz)/2 − dz² is +0.03, with z along the axis of Vzz. These counts move charge from anions to cations, so they compare only between sites with like neighbours, and to about 0.03 electron. A positive imbalance makes Vzz more positive, but uneven p orbitals, which aren't counted, often outweigh it.", "The gradient at Ir1 and Ir2 is less sure than the known error says.", "At V and Rh, a coarser mesh of k-points may change the gradient by up to a quarter, or by 0.04 × 10²¹ V/m² where it is small.", "Where the asymmetry is near 1, Vzz's sign and axis say little."]}, "run_times": {"this_property": ["r²SCAN single point with electric field gradients (13 atoms, 1,029 k-points): 41 s on 4 vCPUs (Intel Xeon).", "r²SCAN single point with electric field gradients on a coarser k-mesh as a check (13 atoms, 648 k-points): 24 s on 4 vCPUs (AMD EPYC).", "r²SCAN single point (13 atoms, 648 k-points): 24 s on 16 vCPUs (Intel Xeon).", "Together these used 11 vCPU-minutes."]}}